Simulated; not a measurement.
{"title": "First ligand exchange, on hydroxylated β-Ga₂O₃(010), with 5.8 terminal OH and 5.8 bridging OH per nm²: Ga(NEt₂)₃ monomer binds at O–H and loses NEt₂ as HNEt₂", "sort": "first ligand exchange", "process": "Steps of this sort occur in a precursor's half-cycle of atomic layer deposition. These molecules and this surface are one of many combinations that were calculated for comparison, and need not be a working process.", "equation": "O–H* + Ga(NEt₂)₃ → O–Ga(NEt₂)₂* + HNEt₂", "notation": "A star marks what is bound to the surface. NEt₂ is diethylamido. Ga(NEt₂)₃ arrives as a monomer. Such compounds can form dimers or chains, and the energies leave out what it takes to part those.", "surface": "hydroxylated β-Ga₂O₃(010), with 5.8 terminal OH and 5.8 bridging OH per nm²", "molecules": ["Ga(NEt₂)₃, tris(diethylamido)gallium", "HNEt₂, diethylamine"], "series": [{"series": "on several surfaces: Ga(NEt₂)₃ monomer binds at X–H and loses NEt₂ as HNEt₂", "what_changes": "the surface", "here": "hydroxylated β-Ga₂O₃(010), with 5.8 terminal OH and 5.8 bridging OH per nm²"}, {"series": "on hydroxylated β-Ga₂O₃(010), with 5.8 terminal OH and 5.8 bridging OH per nm²: GaL₃ binds at O–H and loses L as HL", "what_changes": "the ligand L", "here": "NEt₂ (monomer)"}], "method": {"slab": "The slab was cut from the bulk crystal, with 6 planes, of which the lowest 2 are held. Water was split on it, at places that were sought with the learned potential PET-MAD and ranked in r²SCAN+rVV10. Its back has the same ending, which is held too. The cell has r²SCAN+rVV10's own lattice constants. For this record DFT relaxed all but the 64 held atoms of the slab's 168 (Ga₄₈H₃₂O₈₈), in a periodic cell of 11.59 by 12.21 Å at 104° (1.37 nm²) that is 32.5 Å high.", "dft": "Plane-wave PAW DFT in our DFT code, with a cutoff of 540 eV (around which the plane waves fade out), the Γ point alone, Gaussian smearing of 0.01 eV and a dipole correction. Each gas is one molecule in a box, at the same cutoff. Structures were converged on r²SCAN+rVV10's own forces, to 0.03 eV/Å unless a doubt says otherwise, by our optimiser, in which a learned potential only chooses the next point. Each energy is then a single point with a search for lower electronic states, magnetic ones included. The values in HSE06-D3(BJ), rev-vdW-DF2 and RPBE are such single points on r²SCAN+rVV10's structures, and not those methods' own minima or saddles. RPBE has no dispersion term, so can put a state that dispersion binds, as it does a large adsorbed molecule, far too high.", "search": "Paths were searched with the potential PET-MAD (PET-MAD-S 1.6, learned from r²SCAN without spin), with D3(BJ) added. From 32 choices of reacting atoms it relaxed 332 poses with the bonds half made, tried to climb from 46 of them to saddles, and drove the bonds from 20 other starts, and found 49 paths, repeats included. The choices were of these sorts: at an OH bonded to one Ga, with that group's own hydrogen; at an OH bonded to one Ga, with the proton of a neighbour, an OH bonded to one Ga; at an OH bonded to one Ga, with the proton of a neighbour, an OH bonded to two Ga; at an OH bonded to two Ga, with that group's own hydrogen, from a start that also touches an OH bonded to one Ga; at an OH bonded to one Ga, with that group's own hydrogen, from a start that also touches an OH bonded to two Ga. A second learned potential made 192 further searches for saddles and relaxed 200 poses of the adsorbed gas. The path that is given began as the second potential's proposal. 10 of the lowest paths were then tried in DFT. The record gives one that runs downhill from the gas if there is one, and otherwise the lowest, preferring those without side reactions. Each saddle has a negative curvature in DFT, and was followed down on both sides. A lower path, or another reaction altogether, may exist. Any barrier between the gas and the path's start wasn't searched for in DFT.", "zero_point_terms": "They are harmonic, from the vibrations of 18 atoms at and around the reacting bonds, with all the others held. Each is for r²SCAN+rVV10's own states, and needn't suit a method whose value is between others. None is given for a value whose free molecule isn't wholly among those atoms.", "warnings": "The optimiser's points go through the program's interface for dynamics, which can warn of a trajectory's energy whenever the search jumps to an unrelated structure. A real change of electronic state at a given structure shows against its single point, and is then listed as a doubt."}, "known_errors": ["This sort of step missed our check against measurements. Against 4 measured apparent activation energies, of silanes with silica's OH and of water with Al–CH₃, with zero-point terms added, r²SCAN+rVV10 was off by 0.27 eV on average (31% of their mean size), and too low in 2. On the same structures the error was 0.26 eV (30%) in HSE06-D3(BJ), 0.28 eV (33%) in rev-vdW-DF2, 0.48 eV (56%) in RPBE. Of 5 differences over 0.3 eV between those cases, r²SCAN+rVV10 had the right sign in 3, and was off by 0.45 eV (55%) on average. One reference was measured in supercritical CO₂, and one is our slope through two measured rates. No barrier of a metal precursor, or on a nitride, was checked. As a rough test of energies, one molecule's ligand exchanges in r²SCAN+rVV10 released this share of a whole cycle's measured heat, which includes the film's condensation: 72% for Al₂O₃.", "In 97 random steps of this kind, searched with one potential, a second search with twice the tries found a path more than 0.1 eV lower, or one with no barrier, in 16, where barriers averaged 0.9 eV. Three slower ones hadn't ended, and neither search can find a mechanism that wasn't among its routes.", "On our structures, mostly of non-metals, VASP's single points repeated 133 of r²SCAN+rVV10's barriers to 0.008 eV on average (1% of their mean size), and 159 reaction energies to 0.012 eV (1%). A finer k-mesh moved such values by under 0.01 eV on average (under 1%), and by 0.17 eV at most.", "Energies are electronic ones, extrapolated to no smearing, with no zero-point, thermal or entropy terms and no spin–orbit coupling. They hold for this slab and coverage, and the slab's size wasn't varied for this case."], "doubts": ["Some of these results are doubtful; see the notes after them."], "reacting_bonds": {"site_and_mechanism": "at an OH bonded to one Ga, with the proton of a neighbour, an OH bonded to one Ga", "bonds_to_form": ["H164–N172", "Ga169–O160"], "bonds_to_break": ["O158–H164"], "bonds_free_to_break_or_stay": ["Ga169–N172"]}, "outcome": "One saddle was found on the path. The path's largest rise is from the adsorbed complex to the products apart.", "values": [{"quantity": "barrier", "definition": "The energy of the saddle less that of the adsorbed complex. The path itself starts 0.07 eV above the latter, and no barrier between those two was calculated.", "eV": {"r²SCAN+rVV10": 0.12, "HSE06-D3(BJ)": 0.18, "rev-vdW-DF2": 0.1, "RPBE": 0.24}, "agreement": "The slab's 3 methods with dispersion span 0.08 eV, or 67% of r²SCAN+rVV10's value.", "zero_point_term_to_add_eV": {"r²SCAN+rVV10": -0.08}}, {"quantity": "saddle's energy from the gas", "definition": "The energy of the saddle less that of the reactants apart. It's negative where the saddle lies below the gas's level.", "eV": {"r²SCAN+rVV10": -1.72, "HSE06-D3(BJ)": -1.61, "rev-vdW-DF2": -1.4, "RPBE": 0.84}, "agreement": "The slab's 3 methods with dispersion agree on the sign, and span 0.32 eV, or 19% of r²SCAN+rVV10's value. RPBE, without dispersion, has the opposite sign to r²SCAN+rVV10."}, {"quantity": "reverse barrier", "definition": "The energy of the saddle less that of the path's end.", "eV": {"r²SCAN+rVV10": 0.02, "HSE06-D3(BJ)": 0.03, "rev-vdW-DF2": 0.05, "RPBE": 0.04}, "agreement": "The slab's 3 methods with dispersion span 0.03 eV.", "zero_point_term_to_add_eV": {"r²SCAN+rVV10": -0.09}}, {"quantity": "largest rise", "definition": "Each method's own largest rise from one state to a later one, between the reactants and the products, among the states that it calculated. In r²SCAN+rVV10 it's from the adsorbed complex to the products apart.", "eV": {"r²SCAN+rVV10": 1.82, "HSE06-D3(BJ)": 1.79, "rev-vdW-DF2": 1.6, "RPBE": 0.95}, "agreement": "The slab's 3 methods with dispersion span 0.22 eV, or 12% of r²SCAN+rVV10's value."}, {"quantity": "adsorption energy", "definition": "The energy of the adsorbed complex less that of the reactants apart. It's negative where the gas binds, before it reacts. Only places near the reacting sites were searched.", "eV": {"r²SCAN+rVV10": -1.84, "HSE06-D3(BJ)": -1.79, "rev-vdW-DF2": -1.5, "RPBE": 0.61}, "agreement": "The slab's 3 methods with dispersion agree on the sign, and span 0.34 eV, or 18% of r²SCAN+rVV10's value. RPBE, without dispersion, has the opposite sign to r²SCAN+rVV10."}, {"quantity": "reaction energy", "definition": "The energy of the products apart less that of the reactants apart. It's negative where the step releases energy. The surface after was relaxed from this path's end, and may not be in its lowest form.", "eV": {"r²SCAN+rVV10": -0.01, "HSE06-D3(BJ)": 0.0, "rev-vdW-DF2": 0.1, "RPBE": 0.95}, "agreement": "The slab's 3 methods with dispersion lie on both sides of zero, and span 0.11 eV."}, {"quantity": "reaction energy to the lowest product found", "definition": "The same equation's energy, to the lowest product of a separate search over sites and conformers, which a learned potential proposed and DFT relaxed. No path to that product was calculated. This case's series take this value. Its route or site, before it relaxed: at an OH bonded to one Ga, with the proton of a neighbour, an OH bonded to one Ga. In it O157 is bonded to H165, Ga141 and Ga169; O160 is bonded to Ga144 and Ga169; H165 is bonded to O157; Ga169 is bonded to O160, N202, N172 and O157.", "eV": {"r²SCAN+rVV10": -1.9, "HSE06-D3(BJ)": -1.89, "rev-vdW-DF2": -1.58, "RPBE": -0.54}, "agreement": "The slab's 3 methods with dispersion agree on the sign, and span 0.32 eV, or 17% of r²SCAN+rVV10's value. RPBE, without dispersion, has the same sign as r²SCAN+rVV10."}, {"quantity": "reaction energy before anything leaves", "definition": "The energy of the path's end less that of the reactants apart.", "eV": {"r²SCAN+rVV10": -1.74, "HSE06-D3(BJ)": -1.64, "rev-vdW-DF2": -1.45, "RPBE": 0.81}, "agreement": "The slab's 3 methods with dispersion agree on the sign, and span 0.29 eV, or 17% of r²SCAN+rVV10's value. RPBE, without dispersion, has the opposite sign to r²SCAN+rVV10."}, {"quantity": "desorption energy of what leaves", "definition": "The energy of the products apart less that of the path's end. It includes the surface's relaxation afterwards, and no barrier to it was searched for.", "eV": {"r²SCAN+rVV10": 1.73, "HSE06-D3(BJ)": 1.64, "rev-vdW-DF2": 1.55, "RPBE": 0.14}, "agreement": "The slab's 3 methods with dispersion agree on the sign, and span 0.18 eV, or 10% of r²SCAN+rVV10's value. RPBE, without dispersion, has the same sign as r²SCAN+rVV10."}], "rate_constants": {"about": "log₁₀ of rates in s⁻¹ over one saddle at one site, by harmonic transition-state theory. Each takes its method's energies, and r²SCAN+rVV10's quantum vibrations of the atoms that the zero-point terms cover, with those under 50 cm⁻¹ raised to that. The spread is that of the methods with dispersion. It isn't the whole error, since tunnelling, other paths, anharmonic motion and the other atoms' entropy are left out. None is given where a barrier is too low for the theory, or from a molecule that the method binds by under 3kT. They haven't been checked against measurements, and aren't rates of growth or etching.", "tables": [{"of": "From the adsorbed complex over the saddle. The molecule can desorb instead, so this doesn't rank gases by how readily they react. The products lie above this saddle, so the whole step can be far slower.", "rates": [{"celsius": 100, "log10_per_second": {"r²SCAN+rVV10": 11.9, "HSE06-D3(BJ)": 10.9, "rev-vdW-DF2": null, "RPBE": null}}, {"celsius": 200, "log10_per_second": {"r²SCAN+rVV10": 12.0, "HSE06-D3(BJ)": 11.2, "rev-vdW-DF2": null, "RPBE": null}}, {"celsius": 300, "log10_per_second": {"r²SCAN+rVV10": 12.0, "HSE06-D3(BJ)": 11.4, "rev-vdW-DF2": null, "RPBE": null}}, {"celsius": 400, "log10_per_second": {"r²SCAN+rVV10": 12.1, "HSE06-D3(BJ)": 11.6, "rev-vdW-DF2": null, "RPBE": null}}]}]}, "states": {"about": "All of these are r²SCAN+rVV10's, unless a key names another method. An atom's number is its place in the cell, and a bonded neighbour is any atom within about 1.3 times the sum of the covalent radii, which at a saddle can be a mere contact. Energies count from the surface before the step, with any arriving gas far away. An imaginary wavenumber is from DFT's curvature along a direction that the optimiser's model gave, so its size is a lower limit. Stiff vibrations are the harmonic ones above 1300 cm⁻¹, of the atoms around the reacting bonds alone. A slab's gap and edges are those of the whole thin slab at its k-points, surface states and underside included, so they aren't the material's own. Where a molecule has no bound empty level, its LUMO is a state of its box. The dipole is the whole cell's, and is positive where its positive end is on top.", "in_order": [{"state": "the surface before the step", "is": "a minimum", "lengths_Å": {"O158–H164": 0.97}, "stiff_vibrations_per_cm": [3338, 3591, 3763], "bonded_neighbours_Å": {"O158": "H164 0.97, Ga142 1.81", "O160": "H165 0.97, Ga144 1.80", "H164": "O158 0.97"}, "bader_charges_e": {"O158": -1.27, "O160": -1.25, "H164": 0.62}, "gap_eV": {"r²SCAN+rVV10": 3.46, "HSE06-D3(BJ)": 4.69}, "band_edges_from_the_vacuum_eV": {"r²SCAN+rVV10": {"highest_filled": -6.92, "lowest_empty": -3.46}, "HSE06-D3(BJ)": {"highest_filled": -7.78, "lowest_empty": -3.09}}, "dipole_e_Å": -0.04}, {"state": "the arriving gas", "is": "a molecule of GaC₁₂H₃₀N₃", "lengths_Å": {"Ga169–N172": 1.83}, "bonded_neighbours_Å": {"Ga169": "N202 1.83, N187 1.83, N172 1.83", "N172": "C173 1.45, C171 1.45, Ga169 1.83"}, "bader_charges_e": {"Ga169": 1.63, "N172": -1.26}, "homo_lumo_gap_eV": {"r²SCAN+rVV10": 4.32, "HSE06-D3(BJ)": 4.73}}, {"state": "the adsorbed complex", "is": "a minimum off the path, the lowest that was found with the gas whole, which may lie at another site", "energy_eV": -1.84, "lengths_Å": {"Ga169–N172": 1.85, "Ga169–O157": 2.05, "N202–H167": 1.69}, "bonded_neighbours_Å": {"O157": "H163 0.99, Ga141 1.84, Ga169 2.05", "H167": "O153 1.02", "Ga169": "N172 1.85, N187 1.89, N202 1.91, O157 2.05", "N172": "C173 1.45, C171 1.45, Ga169 1.85", "N202": "C203 1.47, C201 1.47, Ga169 1.91"}, "bader_charges_e": {"O157": -1.3, "H167": 0.6, "Ga169": 1.75, "N172": -1.26, "N202": -1.21, "sum over the atoms from the gas": 0.08}, "gap_eV": {"r²SCAN+rVV10": 1.0, "HSE06-D3(BJ)": 1.96}, "dipole_e_Å": -0.06, "other_bonds_since_the_reactants": "O157–Ga169 formed"}, {"state": "the path's start", "is": "a minimum", "energy_eV": -1.77, "lengths_Å": {"H164–N172": 1.61, "Ga169–O160": 1.98, "O158–H164": 1.04, "Ga169–N172": 1.93}}, {"state": "the saddle", "is": "a saddle", "energy_eV": -1.72, "lengths_Å": {"H164–N172": 1.27, "Ga169–O160": 1.96, "O158–H164": 1.24, "Ga169–N172": 1.97}, "angles_deg": {"O158–H164–N172": 171, "Ga169–N172–H164": 103, "N172–Ga169–O160": 94}, "imaginary_wavenumber_per_cm": 571, "bonded_neighbours_Å": {"O158": "H164 1.24, Ga142 1.78", "O160": "H165 1.00, Ga144 1.84, Ga169 1.96", "H164": "O158 1.24, N172 1.27", "Ga169": "N202 1.86, N187 1.92, N172 1.97, O160 1.96", "N172": "H164 1.27, C171 1.48, C173 1.49, Ga169 1.97"}, "bader_charges_e": {"O158": -1.29, "O160": -1.3, "H164": 0.56, "Ga169": 1.76, "N172": -1.19}, "gap_eV": {"r²SCAN+rVV10": 1.29, "HSE06-D3(BJ)": 2.28}, "dipole_e_Å": 0.23}, {"state": "the path's end", "is": "a minimum", "energy_eV": -1.74, "lengths_Å": {"H164–N172": 1.11, "Ga169–O160": 1.94, "O158–H164": 1.48, "Ga169–N172": 2.01}, "bonded_neighbours_Å": {"O158": "Ga142 1.77", "O160": "H165 1.00, Ga144 1.85, Ga169 1.94", "H164": "N172 1.11", "Ga169": "N202 1.85, N187 1.91, N172 2.01, O160 1.94", "N172": "H164 1.11, C171 1.49, C173 1.49, Ga169 2.01"}, "bader_charges_e": {"O158": -1.29, "O160": -1.3, "H164": 0.53, "Ga169": 1.77, "N172": -1.17}, "gap_eV": {"r²SCAN+rVV10": 1.51, "HSE06-D3(BJ)": 2.52}, "dipole_e_Å": 0.41}, {"state": "the surface after the step", "is": "a minimum", "lengths_Å": {"Ga169–O160": 1.86}, "stiff_vibrations_per_cm": [1433, 2436, 3470], "bonded_neighbours_Å": {"O158": "H152 0.98, Ga142 1.80", "O160": "H165 1.04, Ga169 1.86, Ga144 1.90", "Ga169": "N187 1.82, N202 1.82, O160 1.86"}, "bader_charges_e": {"O158": -1.26, "O160": -1.28, "Ga169": 1.72}, "gap_eV": {"r²SCAN+rVV10": 2.35, "HSE06-D3(BJ)": 3.39}, "band_edges_from_the_vacuum_eV": {"r²SCAN+rVV10": {"highest_filled": -5.0, "lowest_empty": -2.65}, "HSE06-D3(BJ)": {"highest_filled": -5.68, "lowest_empty": -2.28}}, "dipole_e_Å": 0.6, "other_bonds_since_the_reactants": "H152–O158 formed, and O140–H152 parted"}, {"state": "the leaving gas", "is": "a molecule of C₄H₁₁N", "lengths_Å": {"H164–N172": 1.02}, "bonded_neighbours_Å": {"H164": "N172 1.02", "N172": "H164 1.02, C173 1.45, C171 1.46"}, "bader_charges_e": {"H164": 0.33, "N172": -1.04}, "homo_lumo_gap_eV": {"r²SCAN+rVV10": 5.15, "HSE06-D3(BJ)": 5.58}}]}, "structures": {"about": "Positions in Å of the reacting groups and the atoms that hold them, with the vacuum along +z. The slab is periodic in its plane, so two bonded atoms may be printed a cell apart. The minima and saddles are r²SCAN+rVV10's.", "the path's start": "Ga142 7.14 12.92 15.84; Ga144 4.39 10.75 15.80; O158 7.43 11.89 17.27; O160 4.08 11.32 17.51; H164 6.80 11.99 18.09; H165 3.14 11.61 17.60; Ga169 4.65 10.74 19.32; C170 6.75 11.27 21.78; C171 7.16 11.74 20.40; N172 6.04 12.07 19.50; C173 5.68 13.49 19.68; C174 4.48 13.97 18.89; H175 6.13 12.01 22.29; H176 7.63 11.08 22.41; H177 6.18 10.34 21.73; H178 7.78 10.98 19.92; H179 7.80 12.63 20.48; H180 5.53 13.71 20.75; H181 6.56 14.08 19.38; H182 4.32 15.03 19.10; H183 4.63 13.84 17.82; H184 3.56 13.44 19.17; C185 4.21 6.74 20.01; C186 4.80 8.10 20.35; N187 5.25 8.91 19.20; C188 6.69 8.73 18.96; C189 7.15 7.31 18.65; H190 3.95 6.20 20.93; H191 3.30 6.84 19.41; H192 4.91 6.12 19.44; H193 4.04 8.67 20.90; H194 5.64 7.97 21.05; H195 6.97 9.39 18.13; H196 7.27 9.06 19.84; H197 7.00 6.65 19.51; H198 8.22 7.31 18.43; H199 6.62 6.87 17.80; C200 3.04 11.20 22.78; C201 3.02 11.86 21.39; N202 3.07 10.95 20.27; C203 1.90 10.09 20.20; C204 1.77 9.30 18.91; H205 2.15 10.59 22.94; H206 3.06 11.96 23.56; H207 3.92 10.57 22.89; H208 2.12 12.49 21.32; H209 3.87 12.54 21.33; H210 1.88 9.37 21.04; H211 1.00 10.71 20.33; H212 1.61 9.96 18.05; H213 0.92 8.62 18.97; H214 2.66 8.70 18.71", "the saddle": "Ga142 7.15 12.90 15.85; Ga144 4.40 10.75 15.79; O158 7.42 11.85 17.26; O160 4.10 11.32 17.52; H164 6.71 11.98 18.27; H165 3.16 11.61 17.61; Ga169 4.71 10.73 19.28; C170 6.85 11.27 21.69; C171 7.27 11.73 20.31; N172 6.15 12.07 19.40; C173 5.81 13.50 19.58; C174 4.57 13.98 18.85; H175 6.24 12.02 22.20; H176 7.72 11.06 22.31; H177 6.25 10.35 21.63; H178 7.88 10.96 19.82; H179 7.92 12.61 20.39; H180 5.71 13.71 20.65; H181 6.67 14.08 19.22; H182 4.43 15.04 19.06; H183 4.67 13.84 17.78; H184 3.66 13.45 19.18; C185 4.25 6.76 20.06; C186 4.87 8.13 20.38; N187 5.31 8.91 19.20; C188 6.74 8.71 18.94; C189 7.16 7.27 18.66; H190 4.00 6.24 20.99; H191 3.32 6.88 19.49; H192 4.91 6.13 19.48; H193 4.13 8.71 20.94; H194 5.72 7.98 21.06; H195 7.01 9.34 18.09; H196 7.34 9.04 19.80; H197 7.01 6.63 19.53; H198 8.23 7.24 18.42; H199 6.62 6.82 17.82; C200 3.22 11.29 22.82; C201 3.19 11.93 21.43; N202 3.19 11.00 20.32; C203 2.00 10.16 20.29; C204 1.82 9.36 19.01; H205 2.33 10.70 23.01; H206 3.28 12.06 23.59; H207 4.09 10.64 22.92; H208 2.29 12.57 21.36; H209 4.05 12.60 21.33; H210 1.99 9.45 21.14; H211 1.12 10.81 20.43; H212 1.65 10.00 18.15; H213 0.97 8.69 19.10; H214 2.70 8.75 18.79", "the path's end": "Ga142 7.16 12.88 15.86; Ga144 4.40 10.75 15.79; O158 7.43 11.80 17.23; O160 4.08 11.33 17.51; H164 6.57 12.00 18.43; H165 3.13 11.62 17.59; Ga169 4.63 10.72 19.27; C170 6.73 11.28 21.71; C171 7.20 11.76 20.35; N172 6.09 12.09 19.42; C173 5.73 13.53 19.59; C174 4.50 13.99 18.83; H175 6.11 12.03 22.22; H176 7.58 11.07 22.36; H177 6.14 10.36 21.63; H178 7.81 11.00 19.87; H179 7.83 12.65 20.46; H180 5.62 13.73 20.66; H181 6.60 14.10 19.24; H182 4.35 15.06 19.03; H183 4.63 13.85 17.76; H184 3.60 13.46 19.15; C185 4.23 6.76 20.05; C186 4.83 8.13 20.39; N187 5.27 8.92 19.22; C188 6.71 8.74 18.95; C189 7.15 7.31 18.66; H190 3.98 6.23 20.98; H191 3.31 6.87 19.47; H192 4.91 6.14 19.47; H193 4.09 8.70 20.95; H194 5.68 7.98 21.07; H195 6.98 9.39 18.11; H196 7.30 9.07 19.82; H197 6.99 6.66 19.52; H198 8.22 7.30 18.44; H199 6.62 6.87 17.81; C200 3.10 11.31 22.81; C201 3.10 11.93 21.41; N202 3.12 10.99 20.31; C203 1.93 10.16 20.26; C204 1.78 9.35 18.98; H205 2.20 10.72 22.98; H206 3.15 12.09 23.57; H207 3.97 10.65 22.93; H208 2.21 12.58 21.32; H209 3.96 12.60 21.32; H210 1.89 9.46 21.11; H211 1.05 10.82 20.37; H212 1.64 9.99 18.11; H213 0.91 8.70 19.05; H214 2.65 8.72 18.80"}, "notes_on_the_results": {"doubts": ["By the surface after the step, O140–H152 parted too. The equation doesn't show that, and the energies include it.", "This path's product lies 1.9 eV above the lowest that was found in r²SCAN+rVV10, so the rise to it is this path's alone, and the step's may be far lower."]}, "run_times": ["search for the step's paths with the learned potential PET-MAD and D3(BJ) (214 atoms): 10,760 s on 16 vCPUs (AMD EPYC).", "first guesses at the step's saddles with the learned potential PET-MAD and D3(BJ) (214 atoms): 995 s on 16 vCPUs (AMD EPYC).", "searches for saddles and their ends with a learned potential, and not DFT, 3 runs (214 atoms): 35 to 629 s each on one shared H100.", "turning groups about their bonds, with no energies: 4 s on 4 vCPUs (Intel Xeon).", "relaxations with a learned potential, and not DFT, 2 runs (198 to 214 atoms): 32 to 54 s each on one shared H100.", "checks of the proposed structures with the learned potential PET-MAD and D3(BJ), 2 runs (214 atoms): 110 to 779 s each on 8 vCPUs (AMD EPYC, Intel Xeon).", "r²SCAN+rVV10 relaxation in our DFT code, with the learned potential PET-MAD choosing the steps, 11 runs (168 to 214 atoms): 44 to 283 s each on 16 vCPUs (AMD EPYC, Intel Xeon).", "r²SCAN+rVV10 single point in our DFT code, with a search for lower electronic states, 14 runs (168 to 214 atoms): 82 to 267 s each on 16 vCPUs (AMD EPYC, AMD EPYC 9755, Intel Xeon, Intel Xeon 6975P-C).", "r²SCAN+rVV10 relaxation of a molecule in our DFT code, with the learned potential PET-MAD choosing the steps (46 atoms): 42 s on 16 vCPUs (AMD EPYC).", "r²SCAN+rVV10 single point of a molecule in our DFT code, with a search for lower electronic states (46 atoms): 309 s on 16 vCPUs (Intel Xeon).", "r²SCAN+rVV10 search for saddles and their ends in our DFT code, with the learned potential PET-MAD choosing the steps (214 atoms): 5,286 s on 16 vCPUs (AMD EPYC).", "search for the lowest product with the learned potential PET-MAD and D3(BJ) (214 atoms): 1,594 s on 16 vCPUs (AMD EPYC).", "relaxations with the learned potential PET-MAD and D3(BJ) (198 atoms): 323 s on 16 vCPUs (AMD EPYC).", "r²SCAN+rVV10 relaxation of a molecule in our DFT code, with the learned potential PET-MAD choosing the steps, 2 runs (16 atoms): 47 to 75 s each on 8 vCPUs (AMD EPYC, Intel Xeon).", "r²SCAN+rVV10 single point of a molecule in our DFT code, with a search for lower electronic states, 2 runs (16 atoms): 41 to 97 s each on 8 vCPUs (AMD EPYC, Intel Xeon).", "rev-vdW-DF2 single point in our DFT code, with a search for lower electronic states, 2 runs (168 to 198 atoms): 124 to 222 s each on 16 vCPUs (Intel Xeon).", "RPBE single point in our DFT code, with a search for lower electronic states, 2 runs (168 to 198 atoms): 38 to 74 s each on 16 vCPUs (AMD EPYC, Intel Xeon).", "HSE06-D3(BJ) single point in our DFT code, with a search for lower electronic states, 2 runs (168 to 198 atoms): 20 to 21 s each on one H100.", "ωB97M-V single point in our DFT code, with a search for lower electronic states (198 atoms): 43 s on one H100.", "rev-vdW-DF2 single point of a molecule in our DFT code, with a search for lower electronic states (46 atoms): 321 s on 16 vCPUs (Intel Xeon).", "RPBE single point of a molecule in our DFT code, with a search for lower electronic states (46 atoms): 35 s on 16 vCPUs (Intel Xeon).", "HSE06-D3(BJ) single point of a molecule in our DFT code, with a search for lower electronic states (46 atoms): 13 s on one H100.", "rev-vdW-DF2 single point of a molecule in our DFT code, with a search for lower electronic states (16 atoms): 30 s on 8 vCPUs (AMD EPYC).", "RPBE single point of a molecule in our DFT code, with a search for lower electronic states (16 atoms): 17 s on 8 vCPUs (AMD EPYC).", "HSE06-D3(BJ) single point of a molecule in our DFT code, with a search for lower electronic states (16 atoms): 34 s on 8 vCPUs (AMD EPYC).", "rev-vdW-DF2 single points on 4 structures in our DFT code, with a search for lower electronic states (214 atoms): 609 s on 16 vCPUs (Intel Xeon).", "RPBE single points on 4 structures in our DFT code, with a search for lower electronic states (214 atoms): 280 s on 16 vCPUs (AMD EPYC).", "HSE06-D3(BJ) single points on 4 structures in our DFT code, with a search for lower electronic states (214 atoms): 79 s on one H100.", "r²SCAN+rVV10 force constants by finite differences in our DFT code, 6 runs (46 to 214 atoms): 402 to 2,874 s each on 16 vCPUs (AMD EPYC, Intel Xeon).", "r²SCAN+rVV10 force constants by finite differences in our DFT code (16 atoms): 232 s on 8 vCPUs (AMD EPYC)."]}